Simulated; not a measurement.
{"formula": "CoPdO4", "space_group": "Imm2", "property": "magnetic ground state among collinear orders", "method": {"name": "r²SCAN+U (U = 2.3 eV on Co)", "program": "dft", "known_error": "On oxides and halides with a U in our tests, it told rightly whether a magnet has a net moment or is an antiferromagnet in 158 of 184, missed measured ordered moments by 0.3 μB on average, and gave an order to 10 of 11 that really have none. Its competing phases and elements may have used any of our builds. Put on one zero, their energies agreed within 0.13 meV per atom in nine of ten, but about one magnetic run in fifty ended in another state."}, "notes": ["The moments are spins alone, and a site's is that within a sphere whose radius is about 0.4 of its atom's shortest bond.", "A label such as Co1 counts that element's sites, in the structure's order.", "With a U, an order of the d orbitals can distort a crystal far more than it really does."], "caution": "Some of these results are doubtful; see the notes after them.", "values": {"magnetic_order": "ferromagnetic", "kind_of_order_is_decided_in_this_method": false, "net_moment_μB_per_formula_unit": 3.0, "magnetisation_T": 0.59, "site_moments_μB": {"Co1": 1.2, "Co2": 2.81, "Pd1": 0.19, "Pd2": 0.19, "O3": 0.14, "O2": 0.21, "O4": 0.11, "O1": 0.16}, "spin_polarisation_at_fermi_level_percent": -88, "whole_band_gap_of_the_insulating_spin_eV": 0.13, "list_of_orders": [{"order": "parallel spins", "energy_meV_per_magnetic_atom": 0}, {"order": "spins opposed in 1/4 of the Co1–Co2 pairs at 3.48 Å and half at 5.51 Å", "energy_meV_per_magnetic_atom": 24}, {"order": "spins opposed in half of the Co1–Co2 pairs at 3.48 Å and all at 5.51 Å", "energy_meV_per_magnetic_atom": 39}, {"order": "spins opposed in 1/4 of the Co1–Co2 pairs at 3.48 Å and all at 5.51 Å", "energy_meV_per_magnetic_atom": 54}]}, "structure": {"cell": {"a": 6.264, "b": 6.284, "c": 6.066}, "sites": [["Co", "2a", 0, 0, 0], ["Co", "2b", 0, 0.5, 0.2466], ["Pd", "2a", 0, 0, 0.4896], ["Pd", "2b", 0, 0.5, 0.7437], ["O", "4c", 0.2974, 0, 0.992], ["O", "4c", 0.3078, 0, 0.4979], ["O", "4d", 0, 0.1893, 0.7528], ["O", "4d", 0, 0.1919, 0.2338]], "relaxed_in": "r²SCAN+U (U = 2.3 eV on Co)", "starting_structure": "a calculated one from the Alexandria database"}, "ground_state": {"method": "r²SCAN+U", "program": "dft", "energy_above_hull_meV_per_atom": 109}, "notes_on_the_results": {"notes": ["By their coarse meshes of k-points, the list's energies can be several meV off.", "The polarisation is averaged over about 0.1 eV, and is negative since it favours the minority spin.", "The crystal's structure is within 0.1 Å of space group I4_1md.", "The crystal's relaxation began in space group I4_1md with 12 atoms in the primitive cell, and didn't keep that symmetry.", "This is the lowest state found from 40 collinear starts. The list's distances and energies, per Co, are from rougher runs with fewer k-points, on the structure relaxed from parallel spins. With the two compared states relaxed and with the full k-points, the best other state lies 22 meV per Co higher. The list leaves out further states, from +63 up.", "The electrons with a U may settle in several states, and this is the lowest that a search found in this cell. The orbitals with a U have less symmetry than the starting structure, and the atoms were free to follow.", "It is a half-metal, with its gap in the majority spin. The polarisation's average reaches an edge of that gap, so the polarisation isn't a half-metal's 100% in the other spin, and the crystal may only be near one.", "The crystal comes out as a metal with its U, which suits insulators: a U favours moments, and an order of charges or orbitals that would open a gap can be missed."]}}